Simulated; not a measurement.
{"formula": "TiTaMnRu", "space_group": "F-43m", "property": "plasma frequency and Fermi velocity", "method": {"name": "r²SCAN", "program": "The DFT code and BoltzTraP2 26.3.1", "known_error": "In our tests on 28 metals, its plasma frequencies missed the measured ones by 13% in the median and were mostly too high, most of all in the magnets Fe and FeSn, at 1.7 and 2.6 times the measured."}, "notes": ["BoltzTraP2 interpolated the bands from 5216 irreducible k-points. The sums over the Fermi surface are at 300 K, without spin–orbit coupling. The plasma frequency is Drude's, unscreened. All electrons are taken to have one mean free path λ, which isn't calculated. Correlations that make electrons heavier are left out."], "values": {"plasma_frequency_eV": 3.84, "rms_fermi_velocity_1e5_m_per_s": 5.62, "resistivity_times_mean_free_path_1e-16_ohm_m2": 20.0}, "structure": {"cell": {"a": 6.126}, "sites": [["Ti", "4a", 0, 0, 0], ["Ta", "4b", 0.5, 0.5, 0.5], ["Mn", "4c", 0.25, 0.25, 0.25], ["Ru", "4d", 0.75, 0.75, 0.75]], "relaxed_in": "r²SCAN", "starting_structure": "a calculated one from the Alexandria database"}, "ground_state": {"method": "r²SCAN", "program": "dft", "energy_above_hull_meV_per_atom": 57, "magnetic_order": "none"}, "notes_on_the_results": {"notes": ["On their own k-mesh, these sums have 0.26 states per eV and atom at the Fermi level."]}, "run_times": {"this_property": ["r²SCAN single point with band energies, 9 runs (4 atoms, 9×9×9 k-mesh): from 6 s (bands at 56 k-points) to 17 s (bands at 752 k-points) on 4 vCPUs (AMD EPYC), summing to 1.8 min.", "r²SCAN single point with band energies, 3 runs (4 atoms, 9×9×9 k-mesh): from 10 s to 14 s (both of those: bands at 2,608 k-points) on 16 vCPUs (AMD EPYC), summing to 37 s.", "BoltzTraP2, band interpolation and Boltzmann transport, 5 runs (4 atoms, 3 bands): from 7 s (56 irreducible k-points) to 46 s (1,903 irreducible k-points) on 4 vCPUs (Intel Xeon), summing to 84 s.", "BoltzTraP2, band interpolation and Boltzmann transport (4 atoms, 3 bands, 5,216 irreducible k-points): 4.2 min on 32 vCPUs (Intel Xeon).", "Together these used 2.6 vCPU-hours."]}}